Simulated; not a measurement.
{"formula": "V2RhPt", "space_group": "P4/mmm", "property": "orbital make-up of the electronic states", "method": {"name": "r²SCAN, with Löwdin's projections of the states", "program": "our DFT code", "known_error": "In our tests on 61 crystals, our DFT code and VASP agreed within 0.05 eV on a centre and 1 point on a share nine times in ten, but another choice of orbitals often changes a share by 10 to 60% of itself, and typically moves a centre by 0.1 eV, or by 0.3 for an early metal's d and 0.7 for a metal's p."}, "notes": ["Our DFT code projects the states on free atoms' orbitals, made orthogonal by Löwdin's method, and our own script averages over energy, so counts and shares are approximate.", "A shell's centre is the mean energy of the middle 80% of its filled states, over all its element's atoms, and its marks are the means around their 10% and 90% points. Its count includes its share of the bonds, so a formally empty shell has one too.", "Energies are from the Fermi level, and states are counted down to −12 eV, or −17 for V 3d. A shell may have gaps between its marks, so its centre is a mean and needn't be a level. Weight in a distant band can pull a mark far out, and the centre too.", "Densities of states are of both spins, and are converged to about 5%, except beside narrow peaks and in dips. Those at the Fermi level are averaged over about 0.1 eV, so beside a steep edge they take in its tail.", "The rest of the states lies in shells that aren't named, such as most elements' outer s, or in no orbital, as between the atoms. Most metals' empty p shells aren't projected on, so their neighbours' counts and shares take in part of that weight.", "These states are calculated without spin–orbit coupling, which would split Pt 5d.", "The remaining notes are on the crystal's structure and ground state.", "r²SCAN can give a metal moments that are too large, or that the real one lacks, and can choose the wrong order."], "structure": {"cell": {"a": 3.837, "c": 3.756}, "sites": [["V", "2e", 0, 0.5, 0.5], ["Rh", "1a", 0, 0, 0], ["Pt", "1c", 0.5, 0.5, 0]], "relaxed_in": "r²SCAN", "starting_structure": "a calculated one from the Alexandria database"}, "values": {"filled_shells": {"V 3d": {"electrons_per_atom": 3.8, "centre_eV": -1.84, "lower_mark_eV": -5.0, "upper_mark_eV": -0.3}, "Rh 4d": {"electrons_per_atom": 8.3, "centre_eV": -3.1, "lower_mark_eV": -5.4, "upper_mark_eV": -1.2}, "Pt 5d": {"electrons_per_atom": 8.8, "centre_eV": -4.32, "lower_mark_eV": -5.7, "upper_mark_eV": -1.9}}, "states_at_the_fermi_level_per_eV_per_atom": 0.76, "mean_states_per_eV_per_atom_in_ranges_from_the_fermi_level": {"−1.5 to 0 eV": 1.11, "−0.3 to 0 eV": 0.94, "0 to 0.3 eV": 0.59, "0 to 1.5 eV": 0.97}, "shares_at_the_fermi_level_percent": {"V 3d": 70, "Rh 4d": 12, "Pt 5d": 6, "the rest": 12}, "states_at_the_fermi_level_per_eV_per_atom_of_its_element": {"V 3d": 1.06, "Rh 4d": 0.38, "Pt 5d": 0.19}}, "ground_state": {"method": "r²SCAN", "program": "our DFT code", "energy_above_hull_meV_per_atom": 16, "magnetic_order": "antiferromagnetic"}, "notes_on_the_results": {"notes": ["Within 1.5 eV of the Fermi level the density of states, per eV and atom and averaged over about 0.1 eV, is highest (1.80) at +1.45 eV. Within 1.5 eV of the Fermi level it is lowest (0.55) at +0.25 eV."]}, "run_times": {"this_property": ["Our DFT code, r²SCAN single point with density of states (4 atoms, 810 k-points, 5,202-point k-mesh for the density of states, spin-polarised): 34 s on 16 vCPUs (AMD EPYC)."]}}